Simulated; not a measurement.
{"layers_of": "CHC", "formula": "C2H", "series": "Only the coverage changes.", "face": "Cu(111)", "about": "Part of a network of reactions for the thermal atomic layer deposition of Cu on itself. The slab was cut from the crystal at rev-vdW-DF2's lattice (a = 3.608 Å), and is 6.2 Å thick, with its lowest 50% of atoms held. In rev-vdW-DF2's tests of this slab with Cl, CO and an adatom, a finer k-mesh than the energies' moved an energy of adsorption by up to 0.02 eV (1.4%), a wider cell (where the site was the same) by 0.03 eV (2.2%), and more held layers by 0.04 eV (3.0%), where the percentages are of those energies' mean size.", "method": "Plane-wave PAW DFT in our DFT code. rev-vdW-DF2 made the structures and vibrations, from starts that learned potentials proposed, and r²SCAN+rVV10, optB88-vdW and RPBE are single points on those structures. optB88-vdW is close kin to rev-vdW-DF2, so their agreement shows little. RPBE has no dispersion, so it binds large fragments too weakly, to the slab and to each other. A star marks what is adsorbed. Energies are electronic, with no zero-point energy unless they say so. PET-MAD ran with D3 dispersion. The slab is Cu64, with its lowest 32 atoms held, in a cell of 0.90 nm² by 25 Å, with a dipole correction. Its k-mesh is 2×2 shifted for structures and 4×4 shifted for energies, which are extrapolated from a Gaussian smearing of 0.2 eV. Each energy had a search for lower electronic states. rev-vdW-DF2's also tested for a magnet, and the other methods have spin only where it found one. Each layer is the lowest that was found with every copy whole and touching the slab, and with no atom of the slab over about 1.8 Å from its site. It has to repeat with the cell, so an order that doesn't fit is missed. Copies may not come within bonding distance, of about 1.25 single bonds, except by metal, Si or B atoms, or as bare P. Nothing here tests a layer against breaking up, or against a compound of the film.", "known_errors": ["Against 9 binding energies of H, O and small molecules on Ru, Rh and Ir, derived from measurements, the mean absolute error was 0.33 eV (29% of the mean size) in rev-vdW-DF2, 0.49 (43%) in r²SCAN+rVV10, 0.33 (29%) in optB88-vdW and 0.29 (25%) in RPBE. In rev-vdW-DF2, all of them were too strong. RPBE's error is mostly that of NH₃ and two alkanes, which it binds too weakly or not at all. In rev-vdW-DF2, 7 differences between them of over 0.2 eV (0.61 on average) were 25% off, and 100% had the right sign. So rev-vdW-DF2 missed our pass mark (0.2 eV and 25%, with differences under 50% off and 85% right in sign). Trends between faces are barely tested. No measured case had a halogen, a precursor or a large ligand, or was on Mo or a compound.", "Against the 7 densest layers seen in vacuum on Ru and Rh, the mean absolute error was 0.10 of a layer (17% of the mean size) in rev-vdW-DF2, 0.14 (23%) in r²SCAN+rVV10, 0.10 (17%) in optB88-vdW and 0.08 (14%) in RPBE. Ours end where one more molecule binds by under 30 kT, partly at assumed temperatures, and Cl's and Br's were 56% and 31% too dense in rev-vdW-DF2, though slow sticking may limit the measured ones. Against 2 measured falls of binding with coverage on Ru, the mean absolute error was 0.18 eV (41% of the mean size) in rev-vdW-DF2, 0.15 (34%) in r²SCAN+rVV10, 0.18 (40%) in optB88-vdW and 0.07 (16%) in RPBE. So rev-vdW-DF2 met our pass mark (20% in the layers, and 0.2 eV and 50% in the falls). No measured case was of a large ligand, or on Mo or a compound.", "For 42 random fragments and faces, a search twice as long from another seed differed by 0.010 eV a copy on average over 216 counts (4% of their mean change with coverage), and 0.24 at worst, where no atom of the slab had moved by over 0.8 Å. Where one had, it was 0.037 eV a copy on average over 69 counts (11% of their mean change with coverage), and 0.23 at worst.", "In 54 random cases with no spin in the narrower cells, VASP's r²SCAN+rVV10 gave the changes in a copy's mean energy with coverage within 0.011 eV of this program's on average (2.4% of their mean size), and 0.05 eV at worst."], "search": "At each count the learned potential PET-MAD began 80 to 96 relaxations, of ordered and random arrangements and of changes to the lowest. Another learned potential also ranked the lowest, with short anneals. DFT relaxed up to 5 of each count, and a lower one may exist.", "reaction": "2 CH4(g) → CHC* + 3.5 H2(g)", "how_to_read": "A further copy's energy is the mean for those added since the row before. Structures have z from the clean slab's highest atom. Distances between copies leave out H. Only the last listed copy vibrates, with everything else still, and it needn't be a typical one.", "clean_face_in_rev-vdW-DF2": {"sides_Å": [[10.2, 0.0], [-5.1, 8.84]], "repeats_of_its_smallest_cell": 16, "work_function_eV": 5.02, "highest_atoms_Å": "Cu -0.03 1.49 -2.06; Cu -1.30 3.70 -2.06; Cu -2.58 5.91 -2.06; Cu -3.85 8.12 -2.06; Cu 2.52 1.49 -2.06; Cu 1.25 3.70 -2.06; Cu -0.03 5.91 -2.06; Cu -1.30 8.12 -2.06; Cu 5.08 1.49 -2.06; Cu 3.80 3.70 -2.06; Cu 2.52 5.91 -2.06; Cu 1.25 8.12 -2.06; Cu 7.63 1.49 -2.06; Cu 6.35 3.70 -2.06; Cu 5.07 5.91 -2.06; Cu 3.80 8.12 -2.06; Cu 1.24 0.75 0.00; Cu -0.03 2.96 0.00; Cu -1.31 5.17 0.00; Cu -2.58 7.38 0.00; Cu 3.80 0.75 0.00; Cu 2.52 2.96 0.00; Cu 1.24 5.17 0.00; Cu -0.03 7.38 0.00; Cu 6.35 0.75 0.00; Cu 5.07 2.96 0.00; Cu 3.80 5.17 0.00; Cu 2.52 7.38 0.00; Cu 8.90 0.75 0.00; Cu 7.62 2.96 0.00; Cu 6.35 5.17 0.00; Cu 5.07 7.38 0.00"}, "layers": [{"copies": 1, "per_nm²": 1.1, "each_further_copy_eV": {"rev-vdW-DF2": 3.88, "r²SCAN+rVV10": 3.89, "optB88-vdW": 3.9, "RPBE": 4.56, "range": "0.68 eV, 17% of their mean size (0.02 eV without RPBE)", "signs": "agree"}, "in_rev-vdW-DF2": {"copies_by_their_bonds": {"C to 3 Cu (×2)": 1}, "bonds_to_the_slab_Å": {"C–Cu": "1.89 to 2.33"}, "mean_bader_charge_e": -0.63, "work_function_eV": 4.74, "largest_move_of_a_slab_atom_Å": 0.14, "the_last_copy's_wavenumbers_cm-1": "203 205 302 328 405 645 743 1550 3139", "structure_Å": "C -0.10 8.90 1.34; C 1.00 8.26 1.62; H 1.57 7.93 2.48"}}, {"copies": 4, "per_nm²": 4.4, "each_further_copy_eV": {"rev-vdW-DF2": 3.95, "r²SCAN+rVV10": 4.0, "optB88-vdW": 3.96, "RPBE": 4.63, "range": "0.68 eV, 16% of their mean size (0.05 eV without RPBE)", "signs": "agree"}, "mean_of_all_copies_eV": {"rev-vdW-DF2": 3.93, "r²SCAN+rVV10": 3.97, "optB88-vdW": 3.95, "RPBE": 4.61}, "in_rev-vdW-DF2": {"copies_by_their_bonds": {"C to 2 Cu; C to 3 Cu": 2, "C to 3 Cu (×2)": 2}, "bonds_to_the_slab_Å": {"C–Cu": "1.90 to 2.29"}, "to_the_nearest_other_copy_Å": "4.04", "mean_bader_charge_e": -0.63, "work_function_eV": 4.25, "largest_move_of_a_slab_atom_Å": 0.11, "the_last_copy_is_bonded": "C to 3 Cu (×2)", "the_last_copy's_wavenumbers_cm-1": "201 204 305 320 407 627 746 1537 3122", "structure_Å": "C -2.59 4.33 1.42; C -2.61 5.59 1.71; H -2.62 6.33 2.50; C -0.04 -0.09 1.42; C -0.06 1.17 1.71; H -0.07 1.92 2.50; C -0.07 8.87 1.39; C 1.06 8.23 1.60; H 1.68 7.89 2.43; C 2.48 4.45 1.39; C 3.61 3.81 1.60; H 4.23 3.47 2.43"}}, {"copies": 5, "per_nm²": 5.5, "each_further_copy_eV": {"rev-vdW-DF2": 4.12, "r²SCAN+rVV10": 4.53, "optB88-vdW": 3.9, "RPBE": 4.63, "range": "0.73 eV, 17% of their mean size (0.63 eV without RPBE)", "signs": "agree"}, "mean_of_all_copies_eV": {"rev-vdW-DF2": 3.97, "r²SCAN+rVV10": 4.08, "optB88-vdW": 3.94, "RPBE": 4.61}, "in_rev-vdW-DF2": {"copies_by_their_bonds": {"C to 2 Cu; C to 3 Cu": 3, "C to 3 Cu": 2}, "bonds_to_the_slab_Å": {"C–Cu": "1.89 to 2.36"}, "to_the_nearest_other_copy_Å": "3.25 to 3.68", "mean_bader_charge_e": -0.54, "work_function_eV": 3.84, "largest_move_of_a_slab_atom_Å": 0.2, "the_last_copy_is_bonded": "C to 2 Cu; C to 3 Cu", "the_last_copy's_wavenumbers_cm-1": "164 177 280 295 400 596 713 1621 3187", "structure_Å": "C -1.07 6.75 1.39; C -2.10 6.14 1.83; H -2.78 5.75 2.57; C 1.22 3.72 1.45; C 1.12 3.80 2.69; H 1.01 3.89 3.75; C 5.07 4.74 1.52; C 4.89 4.88 2.73; H 4.71 4.97 3.79; C 5.25 1.22 1.46; C 4.13 1.66 1.89; H 3.42 2.02 2.62; C 5.17 8.88 1.39; C 4.06 8.31 1.69; H 3.40 7.95 2.48"}}, {"copies": 6, "per_nm²": 6.7, "each_further_copy_eV": {"rev-vdW-DF2": 4.35, "r²SCAN+rVV10": 4.6, "optB88-vdW": 4.21, "RPBE": 5.07, "range": "0.86 eV, 19% of their mean size (0.39 eV without RPBE)", "signs": "agree"}, "mean_of_all_copies_eV": {"rev-vdW-DF2": 4.03, "r²SCAN+rVV10": 4.17, "optB88-vdW": 3.98, "RPBE": 4.69}, "in_rev-vdW-DF2": {"copies_by_their_bonds": {"C to 1 Cu; C to 3 Cu": 4, "C to 3 Cu": 2}, "bonds_to_the_slab_Å": {"C–Cu": "1.90 to 2.27"}, "to_the_nearest_other_copy_Å": "3.06 to 3.58", "mean_bader_charge_e": -0.5, "work_function_eV": 3.62, "largest_move_of_a_slab_atom_Å": 0.14, "the_last_copy_is_bonded": "C to 3 Cu", "the_last_copy's_wavenumbers_cm-1": "98 106 219 235 301 577 588 1855 3337", "structure_Å": "C 0.22 4.19 1.43; C 0.52 5.23 2.07; H 0.68 6.00 2.81; C 7.37 4.18 1.45; C 7.05 5.24 2.06; H 6.89 6.02 2.78; C 2.28 -0.24 1.46; C 1.90 0.76 2.11; H 1.69 1.53 2.84; C 8.92 -0.77 1.43; C 8.89 -0.78 2.67; H 8.86 -0.77 3.74; C 5.35 -0.25 1.47; C 5.70 0.75 2.14; H 5.89 1.52 2.87; C 3.79 3.68 1.43; C 3.81 3.83 2.66; H 3.82 3.99 3.73"}}, {"copies": 7, "per_nm²": 7.8, "each_further_copy_eV": {"rev-vdW-DF2": 4.28, "r²SCAN+rVV10": 4.71, "optB88-vdW": 4.13, "RPBE": 4.88, "range": "0.75 eV, 17% of their mean size (0.58 eV without RPBE)", "signs": "agree"}, "mean_of_all_copies_eV": {"rev-vdW-DF2": 4.07, "r²SCAN+rVV10": 4.24, "optB88-vdW": 4.0, "RPBE": 4.72}, "in_rev-vdW-DF2": {"copies_by_their_bonds": {"C to 3 Cu": 4, "C to 1 Cu; C to 3 Cu": 3}, "bonds_to_the_slab_Å": {"C–Cu": "2.00 to 2.32"}, "to_the_nearest_other_copy_Å": "2.97 to 3.34", "mean_bader_charge_e": -0.48, "work_function_eV": 3.39, "largest_move_of_a_slab_atom_Å": 0.27, "the_last_copy_is_bonded": "C to 1 Cu; C to 3 Cu", "the_last_copy's_wavenumbers_cm-1": "113 124 210 271 424 571 629 1802 3308", "structure_Å": "C 2.76 5.99 1.46; C 2.94 5.96 2.68; H 3.08 5.91 3.74; C -0.06 4.61 1.48; C -0.85 5.26 2.20; H -1.46 5.77 2.92; C 2.35 1.61 1.48; C 2.10 1.78 2.68; H 1.85 1.94 3.71; C -3.84 6.89 1.48; C -3.85 7.09 2.70; H -3.86 7.26 3.76; C 6.23 3.69 1.49; C 5.35 3.28 2.27; H 4.65 2.94 3.01; C 0.14 8.77 1.47; C 0.30 8.62 2.69; H 0.44 8.51 3.75; C 8.79 1.97 1.46; C 8.89 0.96 2.20; H 8.96 0.18 2.94"}}, {"copies": 8, "per_nm²": 8.9, "each_further_copy_eV": {"rev-vdW-DF2": 5.13, "r²SCAN+rVV10": 5.51, "optB88-vdW": 5.01, "RPBE": 5.86, "range": "0.85 eV, 16% of their mean size (0.50 eV without RPBE)", "signs": "agree"}, "mean_of_all_copies_eV": {"rev-vdW-DF2": 4.2, "r²SCAN+rVV10": 4.4, "optB88-vdW": 4.13, "RPBE": 4.86}, "in_rev-vdW-DF2": {"copies_by_their_bonds": {"C to 3 Cu": 8}, "bonds_to_the_slab_Å": {"C–Cu": "2.00 to 2.06"}, "to_the_nearest_other_copy_Å": "3.10", "mean_bader_charge_e": -0.47, "work_function_eV": 3.2, "largest_move_of_a_slab_atom_Å": 0.14, "the_last_copy's_wavenumbers_cm-1": "91 164 235 251 342 569 591 1881 3353", "structure_Å": "C 7.61 1.65 1.48; C 7.62 2.04 2.65; H 7.63 2.38 3.66; C 2.51 1.65 1.48; C 2.52 2.06 2.64; H 2.53 2.42 3.65; C 5.07 4.29 1.47; C 5.07 3.93 2.65; H 5.08 3.61 3.67; C -0.03 4.29 1.47; C -0.04 3.92 2.65; H -0.05 3.59 3.66; C -0.03 8.71 1.47; C -0.03 8.34 2.65; H -0.03 8.01 3.66; C 5.07 8.71 1.47; C 5.06 8.35 2.65; H 5.05 8.04 3.68; C 2.51 6.07 1.48; C 2.52 6.45 2.65; H 2.53 6.79 3.67; C -2.59 6.07 1.48; C -2.58 6.48 2.64; H -2.58 6.84 3.65"}}, {"copies": 9, "per_nm²": 10.0, "each_further_copy_eV": {"rev-vdW-DF2": 5.72, "r²SCAN+rVV10": 6.05, "optB88-vdW": 5.58, "RPBE": 6.59, "range": "1.01 eV, 17% of their mean size (0.47 eV without RPBE)", "signs": "agree"}, "mean_of_all_copies_eV": {"rev-vdW-DF2": 4.37, "r²SCAN+rVV10": 4.59, "optB88-vdW": 4.29, "RPBE": 5.05}, "in_rev-vdW-DF2": {"copies_by_their_bonds": {"C to 3 Cu": 7, "C to 1 Cu; C to 3 Cu": 1, "C to 1 Cu": 1}, "bonds_to_the_slab_Å": {"C–Cu": "1.87 to 2.29"}, "to_the_nearest_other_copy_Å": "2.84 to 3.12", "mean_bader_charge_e": -0.46, "work_function_eV": 3.25, "largest_move_of_a_slab_atom_Å": 0.68, "the_last_copy_is_bonded": "C to 3 Cu", "the_last_copy's_wavenumbers_cm-1": "107 161 239 294 319 570 601 1896 3349", "structure_Å": "C 6.11 3.57 1.50; C 5.93 3.37 2.71; H 5.80 3.19 3.76; C -0.20 9.02 1.30; C -0.96 9.56 2.12; H -1.63 9.96 2.85; C 4.29 6.50 1.57; C 4.59 6.54 2.76; H 4.86 6.57 3.80; C -1.02 3.62 1.46; C -0.65 3.45 2.62; H -0.32 3.28 3.63; C 7.78 0.46 1.57; C 7.85 0.67 2.79; H 7.92 0.83 3.84; C 2.60 3.98 1.47; C 2.62 3.66 2.65; H 2.61 3.42 3.70; C -2.49 6.20 1.47; C -2.42 6.65 2.61; H -2.35 7.07 3.60; C 1.03 0.68 1.84; C 0.97 0.64 3.07; H 0.86 0.59 4.14; C 1.02 6.48 1.69; C 0.82 6.46 2.91; H 0.67 6.45 3.97"}}, {"copies": 12, "per_nm²": 13.3, "each_further_copy_eV": {"rev-vdW-DF2": 6.85, "r²SCAN+rVV10": 7.32, "optB88-vdW": 6.76, "RPBE": 7.8, "range": "1.04 eV, 14% of their mean size (0.56 eV without RPBE)", "signs": "agree"}, "mean_of_all_copies_eV": {"rev-vdW-DF2": 4.99, "r²SCAN+rVV10": 5.27, "optB88-vdW": 4.91, "RPBE": 5.74}, "in_rev-vdW-DF2": {"copies_by_their_bonds": {"C to 3 Cu": 8, "C to 1 Cu": 4}, "bonds_to_the_slab_Å": {"C–Cu": "1.96 to 2.00"}, "to_the_nearest_other_copy_Å": "2.94", "mean_bader_charge_e": -0.39, "work_function_eV": 3.7, "largest_move_of_a_slab_atom_Å": 0.47, "the_last_copy_is_bonded": "C to 3 Cu", "the_last_copy's_wavenumbers_cm-1": "203 211 332 336 337 596 599 1846 3388", "structure_Å": "C -3.84 8.11 1.34; C -3.83 8.11 2.57; H -3.82 8.11 3.64; C 3.81 3.70 1.34; C 3.82 3.69 2.57; H 3.83 3.69 3.64; C 1.26 8.11 1.34; C 1.27 8.11 2.57; H 1.28 8.11 3.64; C 6.37 5.17 2.43; C 6.37 5.17 3.66; H 6.37 5.17 4.74; C 1.27 5.17 2.43; C 1.27 5.17 3.67; H 1.26 5.17 4.74; C 8.92 0.75 2.43; C 8.92 0.75 3.66; H 8.92 0.75 4.74; C 1.27 2.21 1.29; C 1.26 2.22 2.53; H 1.25 2.23 3.59; C -1.28 6.63 1.29; C -1.29 6.64 2.53; H -1.30 6.65 3.59; C 6.38 2.21 1.29; C 6.36 2.22 2.53; H 6.36 2.23 3.59; C -1.29 3.70 1.34; C -1.28 3.69 2.57; H -1.27 3.69 3.64; C 3.82 0.75 2.43; C 3.82 0.75 3.66; H 3.82 0.75 4.74; C 3.82 6.63 1.29; C 3.81 6.64 2.53; H 3.80 6.65 3.59"}}], "denser_layers": "With 16 copies DFT's relaxations left no such layer: two copies came within bonding distance (2 starts). So the last row is where the search ended, and a real layer may saturate before or after it.", "lower_structures": ["In rev-vdW-DF2, with 9 in the cell, a start in which one of the slab's atoms left its site ended 0.12 eV a cell lower, so that layer is at best metastable."], "whether_the_methods_agree_on_further_copies": {"margin_eV": 0.05, "on_each_member's_sign": {"agree": 8, "disagree": 0}, "on_each_pair's_order": {"agree": 25, "disagree": 2, "too_close_to_tell": 1}}, "notes_on_the_results": {"doubts": ["The layer of 10 has no energy. In DFT one of the slab's atoms left its site."]}, "run_times": ["a search for a fragment's layers with the learned potential PET-MAD (112 atoms): 3,926 s on 16 vCPUs (AMD EPYC).", "anneals by molecular dynamics, and relaxations with a learned potential, and not DFT, 10 runs (67 to 112 atoms): 101 to 165 s each on one shared H100.", "relaxations with a learned potential, and not DFT, 10 runs (67 to 112 atoms): 2 to 5 s each on one shared H100.", "rev-vdW-DF2 relaxation of a slab in our DFT code, 40 runs (64 to 112 atoms): 28 to 1,472 s each on 16 vCPUs (AMD EPYC, Intel Xeon).", "rev-vdW-DF2 single point on a slab in our DFT code, with a search for lower electronic states, 10 runs (64 to 100 atoms): 22 to 948 s each on 16 vCPUs (AMD EPYC, Intel Xeon).", "r²SCAN+rVV10 single point on a slab in our DFT code, with a search for lower electronic states, 9 runs (64 to 100 atoms): 197 to 581 s each on 16 vCPUs (AMD EPYC, Intel Xeon).", "optB88-vdW single point on a slab in our DFT code, with a search for lower electronic states, 9 runs (64 to 100 atoms): 60 to 207 s each on 16 vCPUs (AMD EPYC, Intel Xeon).", "RPBE single point on a slab in our DFT code, with a search for lower electronic states, 9 runs (64 to 100 atoms): 50 to 123 s each on 16 vCPUs (AMD EPYC, Intel Xeon).", "rev-vdW-DF2 force constants of an adsorbate by finite differences in our DFT code, 8 runs (67 to 100 atoms): 214 to 1,244 s each on 16 vCPUs (AMD EPYC, Intel Xeon)."]}